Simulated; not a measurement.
{"formula": "Zr4NbC4", "space_group": "I4/m", "property": "surface energy and work function", "of": {"face": "(1 1 0)", "termination": "half a plane of Nb, with ZrC at 1.03 Å beneath it as cut"}, "method": {"name": "r²SCAN on a slab", "program": "dft", "known_error": "In our r²SCAN tests on four faces of Fe and Ni, work functions were 0.25 to 1.0 eV too low, and Fe's mean surface energy matched measurement; other magnets' are untested."}, "notes": ["The slab was started in the crystal's magnetic order, and no other was tried at the face.", "The surface stress is rough: in our test on one face of a metal, it went from 0.8 to 1.9 N/m with the mesh and the thickness.", "The cut leaves half of one plane on each side, and a face that ends in a whole plane can have very different values.", "The cut breaks 24.5 Zr–Nb (3.19 to 3.37 Å), 16.3 Zr–Zr (3.26 to 3.39 Å), 8.2 Nb–C (2.25 Å) and 8.2 Zr–C (2.30 Å) bonds per nm², for the two new faces together.", "The slab is bare and stoichiometric. A learned potential (PET-OMat) chose its cut and starting positions, from which r²SCAN relaxed it. A reconstruction may have been missed, and no other thickness was tried."], "caution": "Some of these results are doubtful; see the notes after them.", "structure": {"cell": {"a": 7.329, "c": 4.724}, "sites": [["Zr", "8h", 0.1912, 0.3913, 0], ["Nb", "2a", 0, 0, 0], ["C", "8h", 0.0943, 0.708, 0]], "relaxed_in": "r²SCAN", "starting_structure": "a calculated one from the Alexandria database", "slab": {"atoms": 36, "thickness_A": 10.4, "surface_cell": {"a": 5.7, "b": 8.78, "gamma": 78.3}}}, "values": {"surface_energy_J_per_m2": 2.5, "work_function_eV": 2.85, "tensile_surface_stress_averaged_over_directions_N_per_m": 0.6, "outer_atoms_move_out_from_slab_middle_A": {"Nb": -0.28}}, "ground_state": {"method": "r²SCAN", "program": "dft", "energy_above_hull_meV_per_atom": 64, "magnetic_order": "ferromagnetic", "kind_of_order_is_decided_in_this_method": false}, "notes_on_the_results": {"notes": ["Those differ slightly, which adds to the error of any difference between the runs, and can by itself fail a check.", "Another cut of this face gives 2.55 J/m², as the mean of its two sides.", "The remaining notes are on the crystal's structure and ground state.", "The magnetic order is undecided, since the lowest states are too close to rank with confidence. DFT often gives a metal weak moments that the real one lacks, so this one's may not be real."]}, "run_times": {"this_property": ["The learned potential PET-OMat, first guess at the structure, which DFT may not use (9 atoms): 8 s on 4 vCPUs (Intel Xeon).", "The learned potential PET-OMat, screening and relaxations of candidate slabs, 3 runs (at most 96 atoms): from 34 s (1 face) to 4.4 min (14 faces) on 16 vCPUs (AMD EPYC), summing to 5.9 min.", "r²SCAN relaxation in a fixed cell (45 atoms, 25 k-points, spin-polarised, cell with vacuum, 5 steps): 29 s on one H100 GPU.", "r²SCAN single point (45 atoms, 64 k-points, spin-polarised, cell with vacuum): 6.0 min on 4 vCPUs (AMD EPYC 9R45).", "r²SCAN single point (9 atoms, 1,792 k-points, spin-polarised): 2.1 min on 16 vCPUs (AMD EPYC).", "r²SCAN relaxation in a fixed cell, 4 runs (spin-polarised, cell with vacuum): from 1.7 min (27 atoms, 49 k-points, 6 steps) to 5.6 min (36 atoms, 35 k-points, 8 steps) on 16 vCPUs, summing to 12 min.", "r²SCAN single point, 7 runs: from 30 s (27 atoms, 100 k-points, cell with vacuum) to 4.3 min (18 atoms, 910 k-points, spin-polarised) on 16 vCPUs, summing to 13 min.", "Together these used 9.2 vCPU-hours and 29 s of an H100.", "These runs were for 4 cuts of its faces together."]}}